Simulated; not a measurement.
{"formula": "BaSeO3", "space_group": "P2_1/m", "property": "band gap under pressure", "method": {"name": "r²SCAN, from cells of slightly less and more volume with the shape and atoms relaxed, at 0 K", "program": "dft", "known_error": "In our tests of r²SCAN on nine mostly stiff crystals without moments, the gap's dE/d ln V was on average 1.0 eV from the measured one and its dE/dP 7 meV per GPa, though a soft crystal's error per GPa can be many times that."}, "notes": ["The remaining notes are on the crystal's structure and ground state.", "The gap in r²SCAN is typically 20 to 30% too narrow, by our tests."], "values": {"gap_slope_with_pressure_meV_per_GPa": -31.3, "gap_slope_with_log_volume_eV": 1.51, "least_direct_gap_slope_with_log_volume_eV": 1.51, "hydrostatic_bulk_modulus_GPa": 48.5}, "structure": {"cell": {"a": 4.71, "b": 5.658, "c": 6.866, "beta": 107.11}, "sites": [["Ba", "2e", 0.1566, 0.25, 0.292], ["Se", "2e", 0.4322, 0.25, 0.838], ["O", "2e", 0.8069, 0.25, 0.8808], ["O", "4f", 0.3236, 0.017, 0.6768]], "relaxed_in": "r²SCAN", "starting_structure": "a calculated one from the Materials Project"}, "ground_state": {"method": "r²SCAN", "program": "dft", "energy_above_hull_meV_per_atom": 0, "band_gap_eV": 4.36, "magnetic_order": "none"}, "notes_on_the_results": {"notes": ["With 2% less and more volume (steps of 0.02 in ln V), and the shape and atoms relaxed, the pressure changes by +1.02 and −0.92 GPa, which is a bulk modulus of 48.5 GPa. Each 1% of volume changes a by 0.25%, b by 0.29% and c by 0.54%, and the angles too.", "The r²SCAN gap changes by −32 meV when squeezed and by +29 meV when stretched, so dE/d ln V is 1.51 eV and dE/dP is −31.3 meV per GPa.", "The gap stays direct, so the least direct gap has nearly the same slope."]}, "run_times": {"this_property": ["r²SCAN relaxation in a fixed cell, 7 runs (10 atoms, 216 k-points): from 7 s (1 step) to 16 s (6 steps) on 16 vCPUs (AMD EPYC), summing to 85 s.", "r²SCAN single point with band energies, 3 runs (10 atoms): from 14 s (60 k-points, bands at 72 k-points) to 15 s (48 k-points, bands at 89 k-points) on 4 vCPUs (AMD EPYC), summing to 44 s.", "Together these used 26 vCPU-minutes."]}}